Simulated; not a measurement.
{"series": "Guests put into the same voids of amorphous Ru₄₆W₂₈N₂₆, in which only the guest changes", "guest": "Ir", "host": "amorphous Ru₄₆W₂₈N₂₆", "what": "One extra Ir atom, put in turn into each cell's roomiest void and the roomiest that lies 4.5 Å or more from that, and the lowest way that was found out of the place in which it comes to rest. That can be the site of a host atom, which it has pushed away. These are single hops, often uphill or with neighbours moving too, and not a path across the film.", "method": "Plane-wave PAW DFT in our DFT code, in neutral cells at the host's own lattice, with a Gaussian smearing of 0.1 eV and no vibrational terms. r²SCAN relaxed the atoms to about 0.025 eV/Å, and ran climbing-image elastic bands to 0.06, at the one k-point (¼, ¼, ¼) and without the program's default test that a top has only one unstable direction. Its energies are single points with a search for lower electronic states, on a shifted 2×2×2 mesh, with a smooth cutoff centred on 570 eV, and are extrapolated to no smearing. PBEsol and RPBE have the same structures, scaled to the host's volume in that functional, with no relaxation or search of their own, so a very low barrier can come out negative. They start from r²SCAN's state, or for a foreign guest from V to Ni afresh, with a moment on it.", "search": "The learned potential PET-MAD-S 1.6 let the guest fall, up to six times, to any lower state that it found within 2 Å or behind a barrier under 0.3 eV. It then pulled it in up to 16 directions until it rested in a well 2 Å or more away, and relaxed up to six of those paths. r²SCAN ran up to four of the lowest. From r²SCAN's start, another learned potential then made bands to up to 32 points around the guest, and r²SCAN ran up to three of the lowest. Where r²SCAN met a lower start, both searches proposed again from there, for up to six rounds in all. r²SCAN's lowest band from the last start that moves the guest 1.8 Å or more is given, with any that ends in a well preferred. In 2 of the voids a like guest's result pointed to a much lower path or site, so its path, or its whole structure with this guest in its place, was tried too, with more rounds from any lower start. ", "definitions": "The solution energy is the cell's with the guest, less the host's and that of an atom of the guest's element. Where the host relaxed to a lower state once the guest was taken out, that state is the reference (host_settled_by_eV). The barrier is the path's top over its start, and the top over the element is the sum of those two. Any settling of the glass along the path counts in its top and end. Where the guest's resting place includes the chief moves of a still lower state, which the same cell reached once a guest was taken out in another run, that one is the reference (host_settled_in_another_run_by_eV). An element's reference is its crystal, relaxed in each functional: face-centred cubic Ir. A rate is (kT/h) exp(−barrier/kT), with that prefactor assumed, for a guest that is already at the start. It ignores the hop back, and so is no rate of diffusion. Neighbours lie within 0.45 Å of the sum of the two covalent radii. Charges and volumes are Bader's, and are null where the program warned of unstable basins at or beside the guest, and for Be, whose charges proved erratic. Moments are Hirshfeld's, and in a host that is otherwise no magnet a small one on the cell alone may be an artefact. atoms_near lists those within 3.6 Å of the guest, by their x, y and z from it in Å. band is at the one k-point, and gives each image's distance of the guest from its start in Å, and its energy in eV. Of the other bands, an unfinished one was usually stopped as too high, so its top is no saddle, and one to no well ends under 0.05 eV below its top. band's_warnings are the program's own codes. estimated_change_at_a_relaxed_volume_eV comes from the pressures and the bulk modulus, and isn't included in any value.", "lab_check": "This missed its check. It rests on three loose measurements of Cu's activation energy, with a mark of 25% on average. The last probably includes the energy of solution, and our mean top over the element is 58% under it. We found no value that we could use for amorphous Ta–N, Ta–Si–N, Ti–Si–N, W–N or a carbide. In 32 scored cases in metallic glasses the same barrier was on average 53% off, and too low in all. So these single hops' barriers and rates shouldn't be taken for those of long-range diffusion. No solution energy was checked.", "known_errors": "Sites differ, so in nitrides and carbides a case's mean solution energy has a standard error of about 0.24 eV (34% of its typical size), and its mean barrier one of 0.23 eV (18%). In other hosts those are 0.16 eV (26%) and 0.18 eV (16%). A missed path leaves a barrier too high, and a missed site leaves a solution energy too high and usually its barrier too low. A settling of the glass that no run exposed counts as binding, and leaves a solution energy too low. The later rounds of the search lowered the first round's top by over 0.1 eV in 161 of 791 voids. In 5% of hops the motion across the top is chiefly the host's, so the barrier of the guest's own step may differ. In 15 cases, a search twice as hard from another seed moved 90 solution energies by a mean of 0.24 eV (31% of their mean size): 22 down and 14 up by over 0.1 eV, and at worst by 2.0. It moved 88 barriers by a mean of 0.29 eV (22% of their mean size): 22 down and 24 up by over 0.1 eV, and at worst by 2.5. It moved those 15 cases' mean barriers by a mean of 0.16 eV (12% of their mean size). Going from the one k-point to the mesh moved 1309 barriers of voids and vacancies by a mean of 0.05 eV (5% of their mean size), and a 3×3×3 mesh then moved 16 voids' barriers by a mean of 0.02 eV (1% of their mean size). VASP's r²SCAN, on the same structures, differed from 23 barriers by a mean of 0.005 eV (0.5% of their mean size). The test of a top's order left 13 voids' barriers unchanged, 12 of them in metallic glasses. Three more, in trial cells of nitrides, gave no comparison, as the repeat found a lower start. No larger cell was tried.", "the_host": {"cells": "3 periodic cells with no surface, chosen from four or five for a low energy and no strong Bragg peak, though so small a cell can be partly ordered or demixed. Learned potentials quenched them from the melt (NEP89, under 1 GPa, at about 9 and 30 K/ps; PET-MAD-S 1.6 at about 200 K/ps), with springs to keep hot anions from pairing. The learned PET-MAD-S 1.6 annealed each briefly and kept whichever of 400 or more local disturbances, swaps of unlike atoms among them, lowered it, and r²SCAN relaxed it to about zero stress. Such a glass can still settle further, and a deposited film can be more porous, less pure or crystalline.", "atoms_in_a_cell": {"N": 28, "Ru": 50, "W": 30}, "in_r²SCAN_without_spin": {"density_g_cm3": 13.04, "one_cell's_rough_bulk_modulus_GPa": 260, "states_at_the_Fermi_level_per_eV_and_atom": 0.58, "mean_Bader_charges_e": {"N": -1.32, "Ru": -0.07, "W": 1.34}}}, "over_the_voids": {"solution_energy_eV": {"count": 6, "mean": {"PBEsol": 0.68, "RPBE": 0.91}, "r²SCAN's_range": [-0.4], "r²SCAN's_standard_error": 0.34, "methods'_agreement_beyond_0.05_eV": {"on_each_member's_sign": {"agree": 6, "disagree": 0}, "on_each_pair's_order": {"agree": 13, "disagree": 0, "too_close_to_tell": 2}}}, "barrier_eV": {"count": 6, "mean": {"r²SCAN": 1.31, "PBEsol": 1.42, "RPBE": 1.22}, "r²SCAN's_range": [0.92, 1.73], "r²SCAN's_standard_error": 0.13, "methods'_agreement_beyond_0.05_eV": {"on_each_member's_sign": {"agree": 6, "disagree": 0}, "on_each_pair's_order": {"agree": 13, "disagree": 1, "too_close_to_tell": 1}}}, "top_over_the_element_eV": {"count": 6, "mean": {"r²SCAN": 2.12, "PBEsol": 2.1, "RPBE": 2.12}, "r²SCAN's_range": [1.33], "r²SCAN's_standard_error": 0.26, "methods'_agreement_beyond_0.05_eV": {"on_each_member's_sign": {"agree": 6, "disagree": 0}, "on_each_pair's_order": {"agree": 13, "disagree": 1, "too_close_to_tell": 1}}}}, "voids": [{"cell": 1, "solution_energy_eV": {"r²SCAN": 0.48, "PBEsol": 0.38, "RPBE": 0.66}, "barrier_eV": {"r²SCAN": 1.53, "PBEsol": 1.67, "RPBE": 1.44}, "top_over_the_element_eV": {"r²SCAN": 2.02, "PBEsol": 2.05, "RPBE": 2.11}, "end_over_start_eV": {"r²SCAN": 1.19, "PBEsol": 1.32, "RPBE": 1.14}, "log10_of_the_hop's_rate_per_s": {"100 °C": {"r²SCAN": -7.8, "PBEsol": -9.6, "RPBE": -6.6, "spread": 3.0}, "400 °C": {"r²SCAN": 1.7, "PBEsol": 0.7, "RPBE": 2.3, "spread": 1.6}}, "in_r²SCAN": {"start's_distance_from_the_void_Å": 1.5, "at_the_start": {"neighbours": {"N": {"count": 2, "shortest_Å": 2.07, "mean_Å": 2.08}, "Ru": {"count": 4, "shortest_Å": 2.61, "mean_Å": 2.86}, "W": {"count": 5, "shortest_Å": 2.67, "mean_Å": 2.97}}, "charge_e": -0.12, "volume_Å³": 18.5, "moment_μB": 0.0}, "host_atoms_displaced_over_1_Å_at_the_start": {"N": 1}, "rise_in_the_cell's_pressure_on_insertion_GPa": 1.92, "estimated_change_at_a_relaxed_volume_eV": {"solution_energy": -0.06, "barrier": -0.02}, "at_the_top": {"neighbours": {"N": {"count": 1, "shortest_Å": 1.96, "mean_Å": 1.96}, "Ru": {"count": 3, "shortest_Å": 2.41, "mean_Å": 2.62}, "W": {"count": 4, "shortest_Å": 2.61, "mean_Å": 3.06}}, "charge_e": -0.08, "volume_Å³": 18.6, "moment_μB": 0.0, "atoms_near": "N -0.28 -1.34 -1.40; Ru -0.94 1.72 1.40; W 2.29 -0.93 0.82; N -2.31 0.46 -1.32; Ru 0.07 -2.70 0.05; Ru 0.29 -0.12 2.74; W -2.28 -1.47 -0.86; N 1.99 0.61 1.96; N 0.49 2.12 -1.94; N 1.94 -2.37 -0.71; W -1.47 1.99 -2.19; W 0.66 3.37 -0.40; Ru -1.16 -2.14 2.46"}, "moving_most_across_the_top": "the guest", "at_the_end": {"neighbours": {"N": {"count": 2, "shortest_Å": 2.02, "mean_Å": 2.13}, "Ru": {"count": 5, "shortest_Å": 2.45, "mean_Å": 2.69}, "W": {"count": 3, "shortest_Å": 2.62, "mean_Å": 2.98}}, "charge_e": -0.09, "volume_Å³": 18.0, "moment_μB": 0.0}, "jump_Å": 2.55, "neighbours_left_behind": 8, "other_atoms_that_moved_over_1_Å": [], "band": [[0.0, 0.0], [0.0, 0.13], [0.1, 0.35], [0.2, 0.73], [0.6, 0.76], [0.9, 0.46], [0.9, 0.31], [1.2, 0.93], [1.7], [2.5, 0.93], [2.5, 0.96]], "band's_warnings": ["neb_end_point"], "other_bands'_tops_eV": ["1.79", "1.86", "1.94 (unfinished)", "2.01 (unfinished)", "2.01 (unfinished)"], "moved_with_spin": false, "rise_in_the_cell's_pressure_from_start_to_top_GPa": 0.32}}, {"cell": 1, "solution_energy_eV": {"r²SCAN": 0.28, "PBEsol": 0.37, "RPBE": 0.52}, "barrier_eV": {"r²SCAN": 1.16, "PBEsol": 0.99, "RPBE": 0.95}, "top_over_the_element_eV": {"r²SCAN": 1.44, "PBEsol": 1.36, "RPBE": 1.46}, "end_over_start_eV": {"r²SCAN": 0.07, "PBEsol": -0.24, "RPBE": 0.02}, "log10_of_the_hop's_rate_per_s": {"100 °C": {"r²SCAN": -2.7, "PBEsol": -0.5, "RPBE": 0.1, "spread": 2.8}, "400 °C": {"r²SCAN": 4.5, "PBEsol": 5.7, "RPBE": 6.1, "spread": 1.6}}, "in_r²SCAN": {"start's_distance_from_the_void_Å": 1.4, "at_the_start": {"neighbours": {"N": {"count": 2, "shortest_Å": 2.03, "mean_Å": 2.04}, "Ru": {"count": 5, "shortest_Å": 2.54, "mean_Å": 2.76}, "W": {"count": 3, "shortest_Å": 2.88, "mean_Å": 3.1}}, "charge_e": 0.02, "volume_Å³": 18.2, "moment_μB": 0.0}, "host_atoms_displaced_over_1_Å_at_the_start": {"N": 1, "Ru": 1}, "rise_in_the_cell's_pressure_on_insertion_GPa": 1.73, "estimated_change_at_a_relaxed_volume_eV": {"solution_energy": -0.05, "barrier": -0.02}, "at_the_top": {"neighbours": {"N": {"count": 2, "shortest_Å": 2.22, "mean_Å": 2.23}, "Ru": {"count": 4, "shortest_Å": 2.59, "mean_Å": 2.72}, "W": {"count": 2, "shortest_Å": 2.75, "mean_Å": 2.78}}, "charge_e": 0.01, "volume_Å³": 18.7, "moment_μB": 0.0, "atoms_near": "N 0.86 1.87 0.85; N 0.15 -2.21 0.27; Ru -1.07 2.06 1.15; Ru -0.21 -1.13 -2.32; Ru 0.41 1.46 -2.19; N 2.36 -0.50 1.29; W 1.19 0.69 2.38; N -1.93 -1.46 -1.31; W 2.05 -1.91 -0.09; Ru -2.20 0.43 -2.02; N -0.55 0.25 3.17; Ru -2.40 -0.08 2.50"}, "moving_most_across_the_top": "the guest", "at_the_end": {"neighbours": {"N": {"count": 2, "shortest_Å": 1.98, "mean_Å": 2.18}, "Ru": {"count": 4, "shortest_Å": 2.49, "mean_Å": 2.74}, "W": {"count": 5, "shortest_Å": 2.62, "mean_Å": 3.06}}, "charge_e": -0.09, "volume_Å³": 18.1, "moment_μB": 0.0}, "jump_Å": 2.05, "neighbours_left_behind": 5, "other_atoms_that_moved_over_1_Å": [], "band": [[0.0, 0.0], [0.1, 0.2], [0.7], [1.1, 0.6], [1.7, 0.33], [1.9, 0.66], [2.0, 0.45], [2.0, 0.41], [2.1, 0.28], [2.0, -0.07]], "other_bands'_tops_eV": ["1.06", "1.06", "1.22 (unfinished)", "1.26 (unfinished)", "1.43 (unfinished)"], "moved_with_spin": false, "rise_in_the_cell's_pressure_from_start_to_top_GPa": 0.29}}, {"cell": 2, "solution_energy_eV": {"r²SCAN": 1.27, "PBEsol": 1.15, "RPBE": 1.3}, "barrier_eV": {"r²SCAN": 1.44, "PBEsol": 1.65, "RPBE": 1.33}, "top_over_the_element_eV": {"r²SCAN": 2.71, "PBEsol": 2.79, "RPBE": 2.63}, "end_over_start_eV": {"r²SCAN": -0.07, "RPBE": -0.08}, "log10_of_the_hop's_rate_per_s": {"100 °C": {"r²SCAN": -6.6, "PBEsol": -9.3, "RPBE": -5.1, "spread": 4.2}, "400 °C": {"r²SCAN": 2.4, "PBEsol": 0.8, "RPBE": 3.2, "spread": 2.4}}, "in_r²SCAN": {"start's_distance_from_the_void_Å": 0.3, "at_the_start": {"neighbours": {"Ru": {"count": 8, "shortest_Å": 2.42, "mean_Å": 2.7}, "W": {"count": 2, "shortest_Å": 2.54, "mean_Å": 2.56}}, "charge_e": -0.61, "volume_Å³": 15.9, "moment_μB": 0.0}, "host_atoms_displaced_over_1_Å_at_the_start": {}, "rise_in_the_cell's_pressure_on_insertion_GPa": 2.44, "estimated_change_at_a_relaxed_volume_eV": {"solution_energy": -0.11, "barrier": -0.08}, "at_the_top": {"neighbours": {"N": {"count": 1, "shortest_Å": 1.99, "mean_Å": 1.99}, "Ru": {"count": 6, "shortest_Å": 2.44, "mean_Å": 2.73}, "W": {"count": 3, "shortest_Å": 2.53, "mean_Å": 2.95}}, "charge_e": -0.32, "volume_Å³": 17.2, "moment_μB": 0.0}, "moving_most_across_the_top": "W, 2.5 Å from the guest", "at_the_end": {"neighbours": {"N": {"count": 1, "shortest_Å": 2.19, "mean_Å": 2.19}, "Ru": {"count": 6, "shortest_Å": 2.58, "mean_Å": 2.69}, "W": {"count": 3, "shortest_Å": 2.66, "mean_Å": 2.94}}, "charge_e": -0.4, "volume_Å³": 17.7, "moment_μB": 0.0}, "jump_Å": 2.38, "neighbours_left_behind": 4, "other_atoms_that_moved_over_1_Å": ["N 1.9", "Ru 1.6", "W 1.4", "Ru 1.4", "N 1.2", "Ru 1.2", "N 1.2", "W 1.1"], "band": [[0.0, 0.0], [0.3, 0.48], [0.5, 1.03], [0.7, 1.18], [0.8, 1.2], [1.1], [1.1, 0.95], [1.8, 0.75], [2.1, 0.42], [2.3, 0.39], [2.4, -0.22]], "other_bands'_tops_eV": ["1.45", "1.46", "1.48", "1.57 (unfinished)", "1.68 (unfinished)"], "moved_with_spin": false, "rise_in_the_cell's_pressure_from_start_to_top_GPa": 0.79}}, {"cell": 2, "solution_energy_eV": {"PBEsol": 1.68, "RPBE": 1.78}, "barrier_eV": {"PBEsol": 1.19, "RPBE": 1.07}, "top_over_the_element_eV": {"PBEsol": 2.87, "RPBE": 2.85}, "end_over_start_eV": {"PBEsol": -0.45, "RPBE": -0.35}, "log10_of_the_hop's_rate_per_s": {"100 °C": {"r²SCAN": -1.4, "PBEsol": -3.2, "RPBE": -1.6, "spread": 1.8}, "400 °C": {"r²SCAN": 5.2, "PBEsol": 4.3, "RPBE": 5.1, "spread": 0.9}}, "in_r²SCAN": {"start's_distance_from_the_void_Å": 0.9, "at_the_start": {"neighbours": {"N": {"count": 2, "shortest_Å": 1.93, "mean_Å": 1.99}, "Ru": {"count": 7, "shortest_Å": 2.48, "mean_Å": 2.82}, "W": {"count": 3, "shortest_Å": 2.56, "mean_Å": 2.75}}, "charge_e": 0.04, "volume_Å³": 14.6, "moment_μB": 0.0}, "host_atoms_displaced_over_1_Å_at_the_start": {}, "rise_in_the_cell's_pressure_on_insertion_GPa": 3.09, "estimated_change_at_a_relaxed_volume_eV": {"solution_energy": -0.17, "barrier": -0.01}, "at_the_top": {"neighbours": {"N": {"count": 1, "shortest_Å": 2.0, "mean_Å": 2.0}, "Ru": {"count": 6, "shortest_Å": 2.38, "mean_Å": 2.55}, "W": {"count": 3, "shortest_Å": 2.74, "mean_Å": 3.16}}, "charge_e": -0.13, "volume_Å³": 15.1, "moment_μB": 0.0, "atoms_near": "N -1.47 1.34 0.15; Ru 1.36 -1.40 -1.36; Ru 0.82 -1.07 2.07; Ru 0.49 2.13 1.29; Ru 0.47 2.08 -1.40; Ru -1.19 -2.27 -0.51; N -1.03 -1.86 1.59; Ru 2.53 0.53 0.84; W -1.72 0.09 2.13; N -0.51 0.81 -2.66; N -2.71 -0.57 -1.26; W -2.30 1.67 -1.62; W -1.70 -0.82 -2.92; W 1.43 0.27 -3.26"}, "moving_most_across_the_top": "Ru, 2.4 Å from the guest", "at_the_end": {"neighbours": {"N": {"count": 1, "shortest_Å": 2.21, "mean_Å": 2.21}, "Ru": {"count": 7, "shortest_Å": 2.49, "mean_Å": 2.72}, "W": {"count": 2, "shortest_Å": 2.67, "mean_Å": 2.69}}, "charge_e": -0.37, "volume_Å³": 17.3, "moment_μB": 0.0}, "jump_Å": 3.34, "neighbours_left_behind": 9, "other_atoms_that_moved_over_1_Å": ["Ru 2.2", "Ru 2.0"], "band": [[0.0, 0.0], [0.4, 0.41], [0.5, 0.45], [0.9, 0.47], [1.2, 0.79], [1.4, 1.06], [1.8, 0.85], [1.9, 0.95], [2.0, 0.5], [2.9, -0.27], [3.3, -0.47]], "other_bands'_tops_eV": ["1.10", "1.36", "1.36", "1.36 (unfinished)", "1.39 (unfinished)", "1.51 (unfinished)"], "moved_with_spin": false, "rise_in_the_cell's_pressure_from_start_to_top_GPa": 0.07}}, {"cell": 3, "doubts": ["Some of these results are doubtful; see the notes after them."], "solution_energy_eV": {"r²SCAN": 1.36, "PBEsol": 1.13, "RPBE": 1.47}, "barrier_eV": {"r²SCAN": 0.92, "PBEsol": 0.92, "RPBE": 0.83}, "top_over_the_element_eV": {"r²SCAN": 2.28, "PBEsol": 2.05, "RPBE": 2.3}, "end_over_start_eV": {"r²SCAN": 0.57, "PBEsol": 0.68}, "log10_of_the_hop's_rate_per_s": {"100 °C": {"r²SCAN": 0.4, "PBEsol": 0.4, "RPBE": 1.7, "spread": 1.3}, "400 °C": {"r²SCAN": 6.2, "PBEsol": 6.2, "RPBE": 7.0, "spread": 0.8}}, "host_settled_by_eV": {"r²SCAN": 0.34}, "in_r²SCAN": {"start's_distance_from_the_void_Å": 0.5, "at_the_start": {"neighbours": {"N": {"count": 1, "shortest_Å": 2.18, "mean_Å": 2.18}, "Ru": {"count": 4, "shortest_Å": 2.56, "mean_Å": 2.72}, "W": {"count": 3, "shortest_Å": 2.59, "mean_Å": 2.66}}, "charge_e": -0.22, "volume_Å³": 17.2, "moment_μB": 0.0}, "host_atoms_displaced_over_1_Å_at_the_start": {"N": 1}, "rise_in_the_cell's_pressure_on_insertion_GPa": 0.96, "estimated_change_at_a_relaxed_volume_eV": {"solution_energy": -0.04, "barrier": -0.05}, "at_the_top": {"neighbours": {"N": {"count": 2, "shortest_Å": 1.92, "mean_Å": 2.02}, "Ru": {"count": 4, "shortest_Å": 2.64, "mean_Å": 2.75}, "W": {"count": 3, "shortest_Å": 2.68, "mean_Å": 3.04}}, "charge_e": 0.18, "volume_Å³": 17.0, "moment_μB": 0.0}, "moving_most_across_the_top": "the guest", "at_the_end": {"neighbours": {"N": {"count": 2, "shortest_Å": 1.98, "mean_Å": 1.98}, "Ru": {"count": 4, "shortest_Å": 2.58, "mean_Å": 2.75}, "W": {"count": 3, "shortest_Å": 2.78, "mean_Å": 2.91}}, "charge_e": 0.16, "volume_Å³": 17.7, "moment_μB": 0.0}, "jump_Å": 2.01, "neighbours_left_behind": 5, "other_atoms_that_moved_over_1_Å": [], "band": [[0.0, 0.0], [0.4, 0.17], [0.8, 0.32], [0.9, 0.52], [1.0, 0.8], [1.3, 0.86], [1.6, 0.72], [1.9, 0.56], [2.0, 0.52]], "other_bands'_tops_eV": ["0.87", "0.87", "0.87", "1.46 (unfinished)", "1.51 (unfinished)"], "moved_with_spin": false, "rise_in_the_cell's_pressure_from_start_to_top_GPa": 0.77}, "notes_on_the_results": {"doubts": ["The host settled by 0.3 eV around this guest, so its cell is no longer quite the one that other guests met."]}}, {"cell": 3, "solution_energy_eV": {"r²SCAN": -0.4, "PBEsol": -0.65, "RPBE": -0.3}, "barrier_eV": {"r²SCAN": 1.73, "PBEsol": 2.13, "RPBE": 1.68}, "top_over_the_element_eV": {"r²SCAN": 1.33, "PBEsol": 1.47, "RPBE": 1.39}, "end_over_start_eV": {"r²SCAN": 1.21, "PBEsol": 1.55, "RPBE": 1.22}, "log10_of_the_hop's_rate_per_s": {"100 °C": {"r²SCAN": -10.5, "PBEsol": -15.8, "RPBE": -9.9, "spread": 5.9}, "400 °C": {"r²SCAN": 0.2, "PBEsol": -2.8, "RPBE": 0.5, "spread": 3.3}}, "host_settled_in_another_run_by_eV": {"r²SCAN": 0.2}, "in_r²SCAN": {"start's_distance_from_the_void_Å": 0.3, "at_the_start": {"neighbours": {"N": {"count": 1, "shortest_Å": 2.16, "mean_Å": 2.16}, "Ru": {"count": 7, "shortest_Å": 2.61, "mean_Å": 2.76}, "W": {"count": 3, "shortest_Å": 2.51, "mean_Å": 2.71}}, "charge_e": -0.54, "volume_Å³": 17.2, "moment_μB": 0.0, "atoms_near": "N -1.35 1.69 0.05; W 1.04 -2.11 0.88; Ru 1.90 0.48 1.73; Ru -0.38 1.97 -1.70; Ru 0.41 -0.63 -2.57; W -2.27 0.48 1.45; Ru -0.07 2.18 1.66; Ru 2.62 -0.21 -0.99; Ru 1.72 2.23 -0.17; W -1.46 -2.35 -0.79; N -2.83 -0.87 0.10; Ru -0.22 -0.03 3.00; N -0.85 -2.88 1.12; N -1.59 -1.25 -2.54; N 2.24 -1.42 2.37"}, "host_atoms_displaced_over_1_Å_at_the_start": {"N": 3}, "rise_in_the_cell's_pressure_on_insertion_GPa": 1.23, "estimated_change_at_a_relaxed_volume_eV": {"solution_energy": -0.04, "barrier": -0.14}, "at_the_top": {"neighbours": {"Ru": {"count": 6, "shortest_Å": 2.47, "mean_Å": 2.73}, "W": {"count": 2, "shortest_Å": 2.31, "mean_Å": 2.49}}, "charge_e": -0.73, "volume_Å³": 18.9, "moment_μB": 0.0, "atoms_near": "W -0.19 -1.00 2.07; Ru -0.37 0.76 -2.32; Ru 2.09 1.36 -0.44; Ru 1.75 -1.31 -1.37; W -2.44 -1.10 -0.18; Ru 1.00 1.50 2.04; Ru -0.43 -2.85 -0.77; N -2.38 0.05 -1.94; Ru -0.84 2.86 -0.86; N -2.03 -1.55 1.80; Ru 1.45 -2.86 0.88; N 1.46 -0.11 3.20; W 3.43 -0.80 0.53; N -2.13 2.80 0.61"}, "moving_most_across_the_top": "the guest", "at_the_end": {"neighbours": {"Ru": {"count": 6, "shortest_Å": 2.46, "mean_Å": 2.65}, "W": {"count": 3, "shortest_Å": 2.35, "mean_Å": 2.7}}, "charge_e": -0.78, "volume_Å³": 18.4, "moment_μB": 0.0}, "jump_Å": 2.17, "neighbours_left_behind": 6, "other_atoms_that_moved_over_1_Å": ["W 1.0"], "band": [[0.0, 0.0], [0.1, 0.13], [0.5, 0.66], [0.8, 1.05], [1.2, 1.5], [1.6, 1.69], [2.1, 1.32], [2.2, 1.17]], "other_bands'_tops_eV": ["1.69", "2.51", "2.03 (unfinished)", "2.39 (unfinished)", "2.46 (unfinished)"], "moved_with_spin": false, "rise_in_the_cell's_pressure_from_start_to_top_GPa": 1.73}}], "run_times": ["a search for paths on the learned potential PET-MAD-S 1.6 (109 atoms): 4,928 s on 16 vCPUs (AMD EPYC).", "r²SCAN relaxations and elastic bands in our DFT code, for a guest in a void, 14 runs (109 atoms): 48 to 183 s each on one H200.", "searches for saddles and their ends with a learned potential, and not DFT, 9 runs (109 atoms): 47 to 257 s each on one shared H100.", "searches for lower electronic states, and single points in r²SCAN, PBEsol and RPBE, in our DFT code, 5 runs (108 to 109 atoms): 44 to 122 s each on one H200.", "r²SCAN relaxations and elastic bands in our DFT code, for a guest in a void, 7 runs (109 atoms): 28 to 156 s each on one H100.", "a search for paths on the learned potential PET-MAD-S 1.6, 4 runs (109 atoms): 1,553 to 3,346 s each on 4 vCPUs (AMD EPYC, AMD EPYC 9755).", "searches for lower electronic states, and single points in r²SCAN, PBEsol and RPBE, in our DFT code, 3 runs (108 to 109 atoms): 42 to 137 s each on one H100.", "r²SCAN relaxation of an element's crystal in our DFT code (1 atoms): 9 s on 8 vCPUs (AMD EPYC).", "PBEsol relaxation of an element's crystal in our DFT code (1 atoms): 7 s on 8 vCPUs (AMD EPYC).", "RPBE relaxation of an element's crystal in our DFT code (1 atoms): 7 s on 8 vCPUs (AMD EPYC).", "searches for lower electronic states, and single points in r²SCAN, PBEsol and RPBE, in our DFT code, 3 runs (108 atoms): 1,057 to 1,383 s each on 16 vCPUs (AMD EPYC)."]}